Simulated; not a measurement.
{"material": "amorphous Zr₀.₆Y₀.₄O₁.₈ on 4H-SiC", "family": "amorphous insulators on GaN and silicon carbide", "design": {"channel": "4H-SiC", "host": "Zr", "guest": "Y", "share": 0.4, "nitrogen": 0}, "what": "one periodic stack of amorphous Zr₀.₆Y₀.₄O₁.₈ and 4H-SiC(0001), with two interfaces", "formula": "Y14Zr21C120H24O75Si120", "method": "Quenched from the melt with the learned potential PET-MAD, and partly relaxed in r²SCAN with the channel's inner planes held. The barriers use this stack's line-up, HSE06 edges for the channel, and dielectric-dependent PBE0 edges for the vibrating glass. The channel is two mirrored halves, whose backs are capped with hydrogen and face each other across a gap.", "check_against_measurements": {"summary": "Barriers for holes were compared with 18 photoemission values from three groups, mostly of simple oxides on GaN. A change of insulator within one group's values was 0.63 eV off, against 1.03 eV for predicting no change, but among the metal oxides alone it was hardly better than predicting no change. Barriers for electrons failed the same check (1.6 eV off, no better than no change), and oxynitrides, the interface's own dipole and the other properties are unchecked.", "properties": {"barrier for holes": {"bar": "missed, with an error in a change of 0.63 eV, where 0.5 was allowed and predicting no change gives 1.03", "least_change_taken_as_resolved": "0.65 eV"}}, "failed": {"barrier for electrons": "an error in a change of 1.63 eV, against a bar of 0.50 and 1.60 for predicting no change"}}, "known_limit": "Against 12 measured cases on GaN and SiC, ten of this method's conduction edges were within about 0.8 eV, as often high as low. MgO's was about 3 eV too low, and that of an oxide of Al and Ti 1.5 eV too high. So a change in the barrier for electrons between insulators was no better than predicting none.", "caveats": ["By our own rule, a cell is partly crystallised if its cations' strongest Bragg peak is over half a perfect crystal's. Glassy ones have 0.15 to 0.4 of it, and some lie between.", "The hybrid's gaps of these glasses can miss those of real films by about 2 eV either way. Silica's is 9.9 eV against a measured 8.9 (Afanas'ev and Stesmans, 2000), and MgO's barriers on GaN are 2.3 eV for holes and 0.1 for electrons, against a measured 1.2 and 2.8 (Supardan and colleagues, 2019)."], "quench_ps": 13.8, "partly_crystallised": false, "strongest_bragg_peak_of_the_cations": 0.303, "barriers_ev": {"electrons": 0.787, "holes": 1.771}, "r2scan_gap_at_one_k_point_ev": 2.526, "largest_force_left_ev_angstrom": 0.816, "structure_from_learned_potential": {"lattice_angstrom": [[9.228, 5.328, 0.0], [-9.228, 5.328, 0.0], [0.0, 0.0, 44.472]], "sites_fractional": [["Si", 0.9974, 0.5051, 0.6159], ["Si", 0.1661, 0.8387, 0.6166], ["Si", 0.9975, 0.0008, 0.6166], ["Si", 0.1658, 0.3356, 0.6168], ["Si", 0.3284, 0.6682, 0.6162], ["Si", 0.3318, 0.1707, 0.6166], ["Si", 0.4962, 0.4984, 0.6168], ["Si", 0.6619, 0.831, 0.6166], ["Si", 0.4957, 0.9996, 0.6164], ["Si", 0.6645, 0.3367, 0.6156], ["Si", 0.8334, 0.6695, 0.6168], ["Si", 0.8301, 0.1684, 0.6163], ["C", 0.1641, 0.6705, 0.602], ["C", 0.3319, 0.0034, 0.6025], ["C", 0.1643, 0.1683, 0.6026], ["C", 0.3314, 0.5016, 0.6025], ["C", 0.4976, 0.8339, 0.6023], ["C", 0.4975, 0.3345, 0.6018], ["C", 0.6645, 0.6661, 0.603], ["C", 0.8295, 0.0002, 0.6028], ["C", 0.6637, 0.1675, 0.6024], ["C", 0.8311, 0.5026, 0.6018], ["C", 0.9989, 0.8355, 0.6022], ["C", 0.9982, 0.3358, 0.603], ["Si", 0.1662, 0.6675, 0.5596], ["Si", 0.333, 0.0006, 0.5598], ["Si", 0.1663, 0.1669, 0.5599], ["Si", 0.3331, 0.5002, 0.5598], ["Si", 0.4998, 0.8335, 0.5597], ["Si", 0.4994, 0.3334, 0.5595], ["Si", 0.6662, 0.6664, 0.56], ["Si", 0.8325, 0.9999, 0.5599], ["Si", 0.6661, 0.1666, 0.5597], ["Si", 0.833, 0.5006, 0.5595], ["Si", 0.9999, 0.8336, 0.5598], ["Si", 0.9998, 0.3337, 0.5599], ["C", 0.1667, 0.5, 0.5456], ["C", 0.3333, 0.8333, 0.5456], ["C", 0.1667, 1.0, 0.5456], ["C", 0.3333, 0.3333, 0.5456], ["C", 0.5, 0.6667, 0.5456], ["C", 0.5, 0.1667, 0.5456], ["C", 0.6667, 0.5, 0.5456], ["C", 0.8333, 0.8333, 0.5456], ["C", 0.6667, 1.0, 0.5456], ["C", 0.8333, 0.3333, 0.5456], ["C", 0.0, 0.6667, 0.5456], ["C", 0.0, 0.1667, 0.5456], ["Si", 0.1667, 0.5, 0.503], ["Si", 0.3333, 0.8333, 0.503], ["Si", 0.1667, 1.0, 0.503], ["Si", 0.3333, 0.3333, 0.503], ["Si", 0.5, 0.6667, 0.503], ["Si", 0.5, 0.1667, 0.503], ["Si", 0.6667, 0.5, 0.503], ["Si", 0.8333, 0.8333, 0.503], ["Si", 0.6667, 1.0, 0.503], ["Si", 0.8333, 0.3333, 0.503], ["Si", 0.0, 0.6667, 0.503], ["Si", 0.0, 0.1667, 0.503], ["C", 0.1667, 0.6667, 0.4888], ["C", 0.3333, 0.0, 0.4888], ["C", 0.1667, 0.1667, 0.4888], ["C", 0.3333, 0.5, 0.4888], ["C", 0.5, 0.8333, 0.4888], ["C", 0.5, 0.3333, 0.4888], ["C", 0.6667, 0.6667, 0.4888], ["C", 0.8333, 0.0, 0.4888], ["C", 0.6667, 0.1667, 0.4888], ["C", 0.8333, 0.5, 0.4888], ["C", 0.0, 0.8333, 0.4888], ["C", 0.0, 0.3333, 0.4888], ["Si", 0.1667, 0.6667, 0.4463], ["Si", 0.3333, 0.0, 0.4463], ["Si", 0.1667, 0.1667, 0.4463], ["Si", 0.3333, 0.5, 0.4463], ["Si", 0.5, 0.8333, 0.4463], ["Si", 0.5, 0.3333, 0.4463], ["Si", 0.6667, 0.6667, 0.4463], ["Si", 0.8333, 0.0, 0.4463], ["Si", 0.6667, 0.1667, 0.4463], ["Si", 0.8333, 0.5, 0.4463], ["Si", 0.0, 0.8333, 0.4463], ["Si", 0.0, 0.3333, 0.4463], ["C", 1.0, 0.5, 0.4323], ["C", 0.1667, 0.8333, 0.4323], ["C", 0.0, 0.0, 0.4323], ["C", 0.1667, 0.3333, 0.4323], ["C", 0.3333, 0.6667, 0.4323], ["C", 0.3333, 0.1667, 0.4323], ["C", 0.5, 0.5, 0.4323], ["C", 0.6667, 0.8333, 0.4323], ["C", 0.5, 1.0, 0.4323], ["C", 0.6667, 0.3333, 0.4323], ["C", 0.8333, 0.6667, 0.4323], ["C", 0.8333, 0.1667, 0.4323], ["Si", 1.0, 0.5, 0.3897], ["Si", 0.1667, 0.8333, 0.3897], ["Si", 0.0, 0.0, 0.3897], ["Si", 0.1667, 0.3333, 0.3897], ["Si", 0.3333, 0.6667, 0.3897], ["Si", 0.3333, 0.1667, 0.3897], ["Si", 0.5, 0.5, 0.3897], ["Si", 0.6667, 0.8333, 0.3897], ["Si", 0.5, 1.0, 0.3897], ["Si", 0.6667, 0.3333, 0.3897], ["Si", 0.8333, 0.6667, 0.3897], ["Si", 0.8333, 0.1667, 0.3897], ["C", 0.1667, 0.6667, 0.3756], ["C", 0.3333, 0.0, 0.3756], ["C", 0.1667, 0.1667, 0.3756], ["C", 0.3333, 0.5, 0.3756], ["C", 0.5, 0.8333, 0.3756], ["C", 0.5, 0.3333, 0.3756], ["C", 0.6667, 0.6667, 0.3756], ["C", 0.8333, 0.0, 0.3756], ["C", 0.6667, 0.1667, 0.3756], ["C", 0.8333, 0.5, 0.3756], ["C", 0.0, 0.8333, 0.3756], ["C", 0.0, 0.3333, 0.3756], ["H", 0.1667, 0.6667, 0.3515], ["H", 0.3333, 0.0, 0.3515], ["H", 0.1667, 0.1667, 0.3515], ["H", 0.3333, 0.5, 0.3515], ["H", 0.5, 0.8333, 0.3515], ["H", 0.5, 0.3333, 0.3515], ["H", 0.6667, 0.6667, 0.3515], ["H", 0.8333, 0.0, 0.3515], ["H", 0.6667, 0.1667, 0.3515], ["H", 0.8333, 0.5, 0.3515], ["H", 0.0, 0.8333, 0.3515], ["H", 0.0, 0.3333, 0.3515], ["Si", 0.006, 0.5017, 0.0007], ["Si", 0.1688, 0.8327, 0.0011], ["Si", 0.0017, 0.0019, 0.0012], ["Si", 0.1712, 0.3365, 0.9995], ["Si", 0.3367, 0.6706, 0.0003], ["Si", 0.3362, 0.1671, 1.0], ["Si", 0.5023, 0.4997, 0.9993], ["Si", 0.6693, 0.834, 0.0009], ["Si", 0.5018, 0.0004, 0.9989], ["Si", 0.6711, 0.3384, 0.9995], ["Si", 0.8384, 0.671, 0.9998], ["Si", 0.8342, 0.1655, 0.0004], ["C", 0.1693, 0.6667, 0.015], ["C", 0.3364, 0.001, 0.0138], ["C", 0.1701, 0.1697, 0.0137], ["C", 0.337, 0.5024, 0.0135], ["C", 0.5029, 0.8358, 0.0141], ["C", 0.5031, 0.3345, 0.0138], ["C", 0.6687, 0.666, 0.0135], ["C", 0.8345, 0.0009, 0.0149], ["C", 0.6678, 0.1688, 0.0131], ["C", 0.8382, 0.5034, 0.0135], ["C", 0.0024, 0.8348, 0.0145], ["C", 0.0026, 0.3328, 0.0137], ["Si", 0.167, 0.6665, 0.057], ["Si", 0.3342, 0.0004, 0.0565], ["Si", 0.1673, 0.1675, 0.0565], ["Si", 0.334, 0.5004, 0.0564], ["Si", 0.5003, 0.8339, 0.0566], ["Si", 0.5006, 0.3335, 0.0565], ["Si", 0.6668, 0.6663, 0.0565], ["Si", 0.8333, 0.0003, 0.057], ["Si", 0.6663, 0.1669, 0.0563], ["Si", 0.8342, 0.5007, 0.0565], ["Si", 0.0001, 0.8333, 0.0568], ["Si", 0.0006, 0.3331, 0.0566], ["C", 0.1667, 0.5, 0.0706], ["C", 0.3333, 0.8333, 0.0706], ["C", 0.1667, 1.0, 0.0706], ["C", 0.3333, 0.3333, 0.0706], ["C", 0.5, 0.6667, 0.0706], ["C", 0.5, 0.1667, 0.0706], ["C", 0.6667, 0.5, 0.0706], ["C", 0.8333, 0.8333, 0.0706], ["C", 0.6667, 1.0, 0.0706], ["C", 0.8333, 0.3333, 0.0706], ["C", 0.0, 0.6667, 0.0706], ["C", 0.0, 0.1667, 0.0706], ["Si", 0.1667, 0.5, 0.1132], ["Si", 0.3333, 0.8333, 0.1132], ["Si", 0.1667, 1.0, 0.1132], ["Si", 0.3333, 0.3333, 0.1132], ["Si", 0.5, 0.6667, 0.1132], ["Si", 0.5, 0.1667, 0.1132], ["Si", 0.6667, 0.5, 0.1132], ["Si", 0.8333, 0.8333, 0.1132], ["Si", 0.6667, 1.0, 0.1132], ["Si", 0.8333, 0.3333, 0.1132], ["Si", 0.0, 0.6667, 0.1132], ["Si", 0.0, 0.1667, 0.1132], ["C", 0.1667, 0.6667, 0.1274], ["C", 0.3333, 0.0, 0.1274], ["C", 0.1667, 0.1667, 0.1274], ["C", 0.3333, 0.5, 0.1274], ["C", 0.5, 0.8333, 0.1274], ["C", 0.5, 0.3333, 0.1274], ["C", 0.6667, 0.6667, 0.1274], ["C", 0.8333, 0.0, 0.1274], ["C", 0.6667, 0.1667, 0.1274], ["C", 0.8333, 0.5, 0.1274], ["C", 0.0, 0.8333, 0.1274], ["C", 0.0, 0.3333, 0.1274], ["Si", 0.1667, 0.6667, 0.1699], ["Si", 0.3333, 0.0, 0.1699], ["Si", 0.1667, 0.1667, 0.1699], ["Si", 0.3333, 0.5, 0.1699], ["Si", 0.5, 0.8333, 0.1699], ["Si", 0.5, 0.3333, 0.1699], ["Si", 0.6667, 0.6667, 0.1699], ["Si", 0.8333, 0.0, 0.1699], ["Si", 0.6667, 0.1667, 0.1699], ["Si", 0.8333, 0.5, 0.1699], ["Si", 0.0, 0.8333, 0.1699], ["Si", 0.0, 0.3333, 0.1699], ["C", 1.0, 0.5, 0.1839], ["C", 0.1667, 0.8333, 0.1839], ["C", 0.0, 0.0, 0.1839], ["C", 0.1667, 0.3333, 0.1839], ["C", 0.3333, 0.6667, 0.1839], ["C", 0.3333, 0.1667, 0.1839], ["C", 0.5, 0.5, 0.1839], ["C", 0.6667, 0.8333, 0.1839], ["C", 0.5, 1.0, 0.1839], ["C", 0.6667, 0.3333, 0.1839], ["C", 0.8333, 0.6667, 0.1839], ["C", 0.8333, 0.1667, 0.1839], ["Si", 1.0, 0.5, 0.2265], ["Si", 0.1667, 0.8333, 0.2265], ["Si", 0.0, 0.0, 0.2265], ["Si", 0.1667, 0.3333, 0.2265], ["Si", 0.3333, 0.6667, 0.2265], ["Si", 0.3333, 0.1667, 0.2265], ["Si", 0.5, 0.5, 0.2265], ["Si", 0.6667, 0.8333, 0.2265], ["Si", 0.5, 1.0, 0.2265], ["Si", 0.6667, 0.3333, 0.2265], ["Si", 0.8333, 0.6667, 0.2265], ["Si", 0.8333, 0.1667, 0.2265], ["C", 0.1667, 0.6667, 0.2406], ["C", 0.3333, 0.0, 0.2406], ["C", 0.1667, 0.1667, 0.2406], ["C", 0.3333, 0.5, 0.2406], ["C", 0.5, 0.8333, 0.2406], ["C", 0.5, 0.3333, 0.2406], ["C", 0.6667, 0.6667, 0.2406], ["C", 0.8333, 0.0, 0.2406], ["C", 0.6667, 0.1667, 0.2406], ["C", 0.8333, 0.5, 0.2406], ["C", 0.0, 0.8333, 0.2406], ["C", 0.0, 0.3333, 0.2406], ["H", 0.1667, 0.6667, 0.2647], ["H", 0.3333, 0.0, 0.2647], ["H", 0.1667, 0.1667, 0.2647], ["H", 0.3333, 0.5, 0.2647], ["H", 0.5, 0.8333, 0.2647], ["H", 0.5, 0.3333, 0.2647], ["H", 0.6667, 0.6667, 0.2647], ["H", 0.8333, 0.0, 0.2647], ["H", 0.6667, 0.1667, 0.2647], ["H", 0.8333, 0.5, 0.2647], ["H", 0.0, 0.8333, 0.2647], ["H", 0.0, 0.3333, 0.2647], ["O", 0.1215, 0.6567, 0.7728], ["Zr", 0.8379, 0.9824, 0.6832], ["Zr", 0.3196, 0.904, 0.9311], ["Zr", 0.9426, 0.8617, 0.931], ["Y", 0.2566, 0.5972, 0.7435], ["Y", 0.3858, 0.3989, 0.8635], ["O", 0.5563, 0.0268, 0.7904], ["Y", 0.1232, 0.8554, 0.7663], ["O", 0.172, 0.8253, 0.965], ["O", 0.7203, 0.822, 0.8099], ["O", 0.1982, 0.9392, 0.8136], ["Zr", 0.2766, 0.0281, 0.6886], ["Zr", 0.691, 0.975, 0.9321], ["O", 0.8241, 0.162, 0.9633], ["O", 0.0018, 0.809, 0.8798], ["O", 0.8263, 0.171, 0.6539], ["O", 0.7238, 0.1647, 0.9122], ["O", 0.4345, 0.9108, 0.8445], ["O", 0.2002, 0.3987, 0.7149], ["O", 0.9935, 0.9975, 0.965], ["Zr", 0.5174, 0.6332, 0.8055], ["O", 0.3382, 0.1733, 0.9631], ["O", 0.653, 0.9902, 0.6975], ["O", 0.2292, 0.1618, 0.709], ["O", 0.82, 0.4849, 0.9086], ["O", 0.1277, 0.8575, 0.713], ["O", 0.3967, 0.8228, 0.7253], ["O", 0.2209, 0.7081, 0.9066], ["O", 0.7655, 0.001, 0.7588], ["O", 0.329, 0.1783, 0.6537], ["Y", 0.0141, 0.3649, 0.6855], ["O", 0.3241, 0.6768, 0.6526], ["O", 0.9972, 0.5172, 0.6527], ["Y", 0.8067, 0.8129, 0.8603], ["O", 0.8396, 0.6792, 0.9621], ["O", 0.8412, 0.6727, 0.6537], ["Y", 0.978, 0.5966, 0.8689], ["O", 0.602, 0.2346, 0.8365], ["O", 0.171, 0.3411, 0.6539], ["O", 0.4747, 0.1096, 0.7076], ["O", 0.674, 0.8389, 0.9643], ["O", 0.0153, 0.3865, 0.9063], ["O", 0.1832, 0.3572, 0.8423], ["Zr", 0.4727, 0.3639, 0.7606], ["O", 0.7691, 0.0615, 0.8566], ["Zr", 0.4135, 0.0641, 0.8134], ["Zr", 0.47, 0.7937, 0.6843], ["O", 0.1955, 0.2022, 0.8963], ["O", 0.8673, 0.9871, 0.9095], ["Zr", 0.7135, 0.4312, 0.8182], ["O", 0.893, 0.7036, 0.7683], ["O", 0.492, 0.6501, 0.8533], ["O", 0.2743, 0.3239, 0.7729], ["O", 0.3228, 0.596, 0.7942], ["O", 0.515, 0.4474, 0.8159], ["O", 0.5888, 0.6196, 0.7642], ["Y", 0.5895, 0.0921, 0.8736], ["O", 0.9882, 0.2178, 0.8046], ["O", 0.4995, 0.3995, 0.7163], ["Zr", 0.1975, 0.5322, 0.9321], ["O", 0.4994, 0.992, 0.9613], ["O", 0.9117, 0.443, 0.8259], ["Zr", 0.1846, 0.0179, 0.8759], ["O", 0.6815, 0.3935, 0.7739], ["Zr", 0.7976, 0.8201, 0.7602], ["Y", 0.6616, 0.6042, 0.6897], ["Zr", 0.6526, 0.1843, 0.6802], ["Y", 0.0545, 0.2081, 0.7488], ["Zr", 0.3666, 0.7321, 0.868], ["O", 0.1871, 0.3517, 0.9617], ["O", 0.836, 0.5842, 0.7095], ["Y", 0.1568, 0.1454, 0.8098], ["O", 0.3234, 0.4904, 0.9074], ["O", 0.9876, 0.9968, 0.6532], ["Y", 0.7619, 0.0514, 0.8073], ["O", 0.7894, 0.2887, 0.7131], ["O", 0.1671, 0.85, 0.654], ["O", 0.5129, 0.8792, 0.9049], ["O", 0.4895, 0.996, 0.6535], ["O", 0.6561, 0.8219, 0.6542], ["O", 0.6893, 0.3607, 0.9622], ["O", 0.0388, 0.3986, 0.7637], ["Zr", 0.0109, 0.6805, 0.6841], ["O", 0.1538, 0.9576, 0.9215], ["O", 0.7408, 0.7063, 0.9081], ["Zr", 0.8463, 0.3435, 0.935], ["Zr", 0.3206, 0.3052, 0.9334], ["O", 0.3759, 0.0336, 0.894], ["Y", 0.5809, 0.0291, 0.7422], ["Zr", 0.1027, 0.4534, 0.8086], ["O", 0.6644, 0.3365, 0.6523], ["Zr", 0.6721, 0.5246, 0.9301], ["O", 0.7942, 0.8236, 0.7134], ["O", 0.0142, 0.491, 0.9634], ["O", 0.9561, 0.1535, 0.7057], ["O", 0.018, 0.0281, 0.8508], ["O", 0.7878, 0.6022, 0.8461], ["O", 0.5019, 0.4864, 0.9619], ["Y", 0.9913, 0.1988, 0.8742], ["O", 0.0161, 0.9964, 0.771], ["O", 0.3274, 0.1758, 0.8448], ["O", 0.0782, 0.5701, 0.7105], ["O", 0.4901, 0.485, 0.6536], ["Y", 0.8989, 0.4999, 0.7482], ["O", 0.4989, 0.3763, 0.9064], ["O", 0.3889, 0.1523, 0.7755], ["Zr", 0.3251, 0.359, 0.6877], ["O", 0.4615, 0.6222, 0.7016], ["O", 0.1768, 0.6162, 0.848], ["O", 0.3301, 0.6734, 0.9635]]}, "structure_after_r2scan": {"lattice_angstrom": [[9.228, 5.328, 0.0], [-9.228, 5.328, 0.0], [0.0, 0.0, 44.472]], "sites_fractional": [["Si", 0.9986, 0.503, 0.6155], ["Si", 0.1672, 0.8376, 0.6159], ["Si", 0.9983, 0.9996, 0.6164], ["Si", 0.1682, 0.3351, 0.6167], ["Si", 0.3296, 0.6675, 0.6157], ["Si", 0.3322, 0.1698, 0.6163], ["Si", 0.4985, 0.4978, 0.6162], ["Si", 0.6633, 0.8303, 0.6161], ["Si", 0.4962, 0.999, 0.6166], ["Si", 0.6654, 0.3346, 0.6159], ["Si", 0.8353, 0.6682, 0.6162], ["Si", 0.8317, 0.1668, 0.6162], ["C", 0.1649, 0.6691, 0.6017], ["C", 0.333, 0.003, 0.6023], ["C", 0.1651, 0.1674, 0.6025], ["C", 0.3331, 0.5014, 0.6023], ["C", 0.4987, 0.8337, 0.6022], ["C", 0.4988, 0.3331, 0.6017], ["C", 0.6662, 0.6658, 0.6027], ["C", 0.8306, 0.9993, 0.6025], ["C", 0.665, 0.1662, 0.6025], ["C", 0.8318, 0.5006, 0.6017], ["C", 1.0, 0.8349, 0.6019], ["C", 0.9998, 0.3343, 0.603], ["Si", 0.1662, 0.6672, 0.5595], ["Si", 0.3333, 0.0007, 0.5598], ["Si", 0.1664, 0.1667, 0.5599], ["Si", 0.3332, 0.5001, 0.5598], ["Si", 0.5, 0.8335, 0.5598], ["Si", 0.4996, 0.3331, 0.5596], ["Si", 0.6666, 0.6663, 0.5599], ["Si", 0.8326, 0.9997, 0.5599], ["Si", 0.6662, 0.1662, 0.5599], ["Si", 0.833, 0.5002, 0.5596], ["Si", 0.0, 0.8335, 0.5596], ["Si", 1.0, 0.3334, 0.56], ["C", 0.1667, 0.5, 0.5456], ["C", 0.3333, 0.8333, 0.5456], ["C", 0.1667, 1.0, 0.5456], ["C", 0.3333, 0.3333, 0.5456], ["C", 0.5, 0.6667, 0.5456], ["C", 0.5, 0.1667, 0.5456], ["C", 0.6667, 0.5, 0.5456], ["C", 0.8333, 0.8333, 0.5456], ["C", 0.6667, 1.0, 0.5456], ["C", 0.8333, 0.3333, 0.5456], ["C", 0.0, 0.6667, 0.5456], ["C", 0.0, 0.1667, 0.5456], ["Si", 0.1667, 0.5, 0.503], ["Si", 0.3333, 0.8333, 0.503], ["Si", 0.1667, 1.0, 0.503], ["Si", 0.3333, 0.3333, 0.503], ["Si", 0.5, 0.6667, 0.503], ["Si", 0.5, 0.1667, 0.503], ["Si", 0.6667, 0.5, 0.503], ["Si", 0.8333, 0.8333, 0.503], ["Si", 0.6667, 1.0, 0.503], ["Si", 0.8333, 0.3333, 0.503], ["Si", 0.0, 0.6667, 0.503], ["Si", 0.0, 0.1667, 0.503], ["C", 0.1667, 0.6667, 0.4888], ["C", 0.3333, 0.0, 0.4888], ["C", 0.1667, 0.1667, 0.4888], ["C", 0.3333, 0.5, 0.4888], ["C", 0.5, 0.8333, 0.4888], ["C", 0.5, 0.3333, 0.4888], ["C", 0.6667, 0.6667, 0.4888], ["C", 0.8333, 0.0, 0.4888], ["C", 0.6667, 0.1667, 0.4888], ["C", 0.8333, 0.5, 0.4888], ["C", 0.0, 0.8333, 0.4888], ["C", 0.0, 0.3333, 0.4888], ["Si", 0.1667, 0.6667, 0.4463], ["Si", 0.3333, 0.0, 0.4463], ["Si", 0.1667, 0.1667, 0.4463], ["Si", 0.3333, 0.5, 0.4463], ["Si", 0.5, 0.8333, 0.4463], ["Si", 0.5, 0.3333, 0.4463], ["Si", 0.6667, 0.6667, 0.4463], ["Si", 0.8333, 0.0, 0.4463], ["Si", 0.6667, 0.1667, 0.4463], ["Si", 0.8333, 0.5, 0.4463], ["Si", 0.0, 0.8333, 0.4463], ["Si", 0.0, 0.3333, 0.4463], ["C", 1.0, 0.5, 0.4323], ["C", 0.1667, 0.8333, 0.4323], ["C", 0.0, 0.0, 0.4323], ["C", 0.1667, 0.3333, 0.4323], ["C", 0.3333, 0.6667, 0.4323], ["C", 0.3333, 0.1667, 0.4323], ["C", 0.5, 0.5, 0.4323], ["C", 0.6667, 0.8333, 0.4323], ["C", 0.5, 1.0, 0.4323], ["C", 0.6667, 0.3333, 0.4323], ["C", 0.8333, 0.6667, 0.4323], ["C", 0.8333, 0.1667, 0.4323], ["Si", 1.0, 0.5, 0.3897], ["Si", 0.1667, 0.8333, 0.3897], ["Si", 0.0, 0.0, 0.3897], ["Si", 0.1667, 0.3333, 0.3897], ["Si", 0.3333, 0.6667, 0.3897], ["Si", 0.3333, 0.1667, 0.3897], ["Si", 0.5, 0.5, 0.3897], ["Si", 0.6667, 0.8333, 0.3897], ["Si", 0.5, 1.0, 0.3897], ["Si", 0.6667, 0.3333, 0.3897], ["Si", 0.8333, 0.6667, 0.3897], ["Si", 0.8333, 0.1667, 0.3897], ["C", 0.1667, 0.6667, 0.3756], ["C", 0.3333, 0.0, 0.3756], ["C", 0.1667, 0.1667, 0.3756], ["C", 0.3333, 0.5, 0.3756], ["C", 0.5, 0.8333, 0.3756], ["C", 0.5, 0.3333, 0.3756], ["C", 0.6667, 0.6667, 0.3756], ["C", 0.8333, 0.0, 0.3756], ["C", 0.6667, 0.1667, 0.3756], ["C", 0.8333, 0.5, 0.3756], ["C", 0.0, 0.8333, 0.3756], ["C", 0.0, 0.3333, 0.3756], ["H", 0.1667, 0.6667, 0.3515], ["H", 0.3333, 0.0, 0.3515], ["H", 0.1667, 0.1667, 0.3515], ["H", 0.3333, 0.5, 0.3515], ["H", 0.5, 0.8333, 0.3515], ["H", 0.5, 0.3333, 0.3515], ["H", 0.6667, 0.6667, 0.3515], ["H", 0.8333, 0.0, 0.3515], ["H", 0.6667, 0.1667, 0.3515], ["H", 0.8333, 0.5, 0.3515], ["H", 0.0, 0.8333, 0.3515], ["H", 0.0, 0.3333, 0.3515], ["Si", 0.0039, 0.4997, 0.0006], ["Si", 0.167, 0.8327, 0.0014], ["Si", 0.0034, 0.0043, 0.002], ["Si", 0.1703, 0.3342, 0.9997], ["Si", 0.3343, 0.6694, 0.9995], ["Si", 0.3348, 0.1654, 0.0003], ["Si", 0.5009, 0.4983, 0.9988], ["Si", 0.6703, 0.833, 0.0006], ["Si", 0.4998, 0.9983, 0.9996], ["Si", 0.669, 0.3371, 0.9997], ["Si", 0.8352, 0.6686, 0.0002], ["Si", 0.8326, 0.1644, 0.0007], ["C", 0.1677, 0.666, 0.0147], ["C", 0.3353, 1.0, 0.0143], ["C", 0.1709, 0.17, 0.0146], ["C", 0.3359, 0.5022, 0.013], ["C", 0.5023, 0.8335, 0.0137], ["C", 0.5016, 0.3335, 0.0138], ["C", 0.6666, 0.6647, 0.0138], ["C", 0.834, 0.0003, 0.0151], ["C", 0.666, 0.1677, 0.0134], ["C", 0.837, 0.502, 0.0137], ["C", 0.0006, 0.8342, 0.0145], ["C", 0.0018, 0.3315, 0.0138], ["Si", 0.1667, 0.6662, 0.0568], ["Si", 0.334, 0.0002, 0.0566], ["Si", 0.1676, 0.1677, 0.0568], ["Si", 0.334, 0.5005, 0.0561], ["Si", 0.5002, 0.8332, 0.0564], ["Si", 0.5003, 0.3333, 0.0564], ["Si", 0.6662, 0.6659, 0.0564], ["Si", 0.8331, 0.0, 0.057], ["Si", 0.6659, 0.1667, 0.0563], ["Si", 0.8341, 0.5006, 0.0565], ["Si", 0.9997, 0.833, 0.0568], ["Si", 0.0005, 0.3327, 0.0565], ["C", 0.1667, 0.5, 0.0706], ["C", 0.3333, 0.8333, 0.0706], ["C", 0.1667, 1.0, 0.0706], ["C", 0.3333, 0.3333, 0.0706], ["C", 0.5, 0.6667, 0.0706], ["C", 0.5, 0.1667, 0.0706], ["C", 0.6667, 0.5, 0.0706], ["C", 0.8333, 0.8333, 0.0706], ["C", 0.6667, 1.0, 0.0706], ["C", 0.8333, 0.3333, 0.0706], ["C", 0.0, 0.6667, 0.0706], ["C", 0.0, 0.1667, 0.0706], ["Si", 0.1667, 0.5, 0.1132], ["Si", 0.3333, 0.8333, 0.1132], ["Si", 0.1667, 1.0, 0.1132], ["Si", 0.3333, 0.3333, 0.1132], ["Si", 0.5, 0.6667, 0.1132], ["Si", 0.5, 0.1667, 0.1132], ["Si", 0.6667, 0.5, 0.1132], ["Si", 0.8333, 0.8333, 0.1132], ["Si", 0.6667, 1.0, 0.1132], ["Si", 0.8333, 0.3333, 0.1132], ["Si", 0.0, 0.6667, 0.1132], ["Si", 0.0, 0.1667, 0.1132], ["C", 0.1667, 0.6667, 0.1274], ["C", 0.3333, 0.0, 0.1274], ["C", 0.1667, 0.1667, 0.1274], ["C", 0.3333, 0.5, 0.1274], ["C", 0.5, 0.8333, 0.1274], ["C", 0.5, 0.3333, 0.1274], ["C", 0.6667, 0.6667, 0.1274], ["C", 0.8333, 0.0, 0.1274], ["C", 0.6667, 0.1667, 0.1274], ["C", 0.8333, 0.5, 0.1274], ["C", 0.0, 0.8333, 0.1274], ["C", 0.0, 0.3333, 0.1274], ["Si", 0.1667, 0.6667, 0.1699], ["Si", 0.3333, 0.0, 0.1699], ["Si", 0.1667, 0.1667, 0.1699], ["Si", 0.3333, 0.5, 0.1699], ["Si", 0.5, 0.8333, 0.1699], ["Si", 0.5, 0.3333, 0.1699], ["Si", 0.6667, 0.6667, 0.1699], ["Si", 0.8333, 0.0, 0.1699], ["Si", 0.6667, 0.1667, 0.1699], ["Si", 0.8333, 0.5, 0.1699], ["Si", 0.0, 0.8333, 0.1699], ["Si", 0.0, 0.3333, 0.1699], ["C", 1.0, 0.5, 0.1839], ["C", 0.1667, 0.8333, 0.1839], ["C", 0.0, 0.0, 0.1839], ["C", 0.1667, 0.3333, 0.1839], ["C", 0.3333, 0.6667, 0.1839], ["C", 0.3333, 0.1667, 0.1839], ["C", 0.5, 0.5, 0.1839], ["C", 0.6667, 0.8333, 0.1839], ["C", 0.5, 1.0, 0.1839], ["C", 0.6667, 0.3333, 0.1839], ["C", 0.8333, 0.6667, 0.1839], ["C", 0.8333, 0.1667, 0.1839], ["Si", 1.0, 0.5, 0.2265], ["Si", 0.1667, 0.8333, 0.2265], ["Si", 0.0, 0.0, 0.2265], ["Si", 0.1667, 0.3333, 0.2265], ["Si", 0.3333, 0.6667, 0.2265], ["Si", 0.3333, 0.1667, 0.2265], ["Si", 0.5, 0.5, 0.2265], ["Si", 0.6667, 0.8333, 0.2265], ["Si", 0.5, 1.0, 0.2265], ["Si", 0.6667, 0.3333, 0.2265], ["Si", 0.8333, 0.6667, 0.2265], ["Si", 0.8333, 0.1667, 0.2265], ["C", 0.1667, 0.6667, 0.2406], ["C", 0.3333, 0.0, 0.2406], ["C", 0.1667, 0.1667, 0.2406], ["C", 0.3333, 0.5, 0.2406], ["C", 0.5, 0.8333, 0.2406], ["C", 0.5, 0.3333, 0.2406], ["C", 0.6667, 0.6667, 0.2406], ["C", 0.8333, 0.0, 0.2406], ["C", 0.6667, 0.1667, 0.2406], ["C", 0.8333, 0.5, 0.2406], ["C", 0.0, 0.8333, 0.2406], ["C", 0.0, 0.3333, 0.2406], ["H", 0.1667, 0.6667, 0.2647], ["H", 0.3333, 0.0, 0.2647], ["H", 0.1667, 0.1667, 0.2647], ["H", 0.3333, 0.5, 0.2647], ["H", 0.5, 0.8333, 0.2647], ["H", 0.5, 0.3333, 0.2647], ["H", 0.6667, 0.6667, 0.2647], ["H", 0.8333, 0.0, 0.2647], ["H", 0.6667, 0.1667, 0.2647], ["H", 0.8333, 0.5, 0.2647], ["H", 0.0, 0.8333, 0.2647], ["H", 0.0, 0.3333, 0.2647], ["O", 0.1229, 0.6579, 0.7683], ["Zr", 0.8389, 0.9808, 0.6829], ["Zr", 0.3103, 0.8751, 0.9323], ["Zr", 0.9095, 0.8643, 0.9349], ["Y", 0.2579, 0.5916, 0.7441], ["Y", 0.3778, 0.376, 0.8624], ["O", 0.5221, 0.943, 0.7931], ["Y", 0.1143, 0.8488, 0.7614], ["O", 0.1713, 0.831, 0.9653], ["O", 0.7211, 0.8028, 0.8121], ["O", 0.1936, 0.937, 0.8064], ["Zr", 0.2888, 0.0279, 0.6873], ["Zr", 0.6695, 0.9753, 0.9337], ["O", 0.8186, 0.1601, 0.9638], ["O", 0.033, 0.7807, 0.8617], ["O", 0.8292, 0.1663, 0.6539], ["O", 0.6936, 0.1601, 0.914], ["O", 0.3985, 0.8935, 0.8489], ["O", 0.2068, 0.3927, 0.7158], ["O", 0.0063, 0.0139, 0.9659], ["Zr", 0.5096, 0.6123, 0.8041], ["O", 0.3331, 0.1664, 0.9635], ["O", 0.6535, 0.9877, 0.6985], ["O", 0.2594, 0.169, 0.7118], ["O", 0.8158, 0.4774, 0.9095], ["O", 0.1327, 0.8599, 0.7103], ["O", 0.3919, 0.8127, 0.7235], ["O", 0.2081, 0.6848, 0.9064], ["O", 0.7568, 0.9931, 0.7602], ["O", 0.3295, 0.1773, 0.6536], ["Y", 0.0208, 0.3618, 0.6857], ["O", 0.325, 0.6759, 0.6521], ["O", 0.9998, 0.5113, 0.6523], ["Y", 0.8157, 0.7704, 0.8565], ["O", 0.8292, 0.6739, 0.9628], ["O", 0.8462, 0.6711, 0.6531], ["Y", 0.9722, 0.5613, 0.868], ["O", 0.5909, 0.2001, 0.8303], ["O", 0.1768, 0.3407, 0.6538], ["O", 0.4847, 0.1126, 0.708], ["O", 0.6841, 0.8393, 0.9636], ["O", 0.0044, 0.3711, 0.9069], ["O", 0.1698, 0.3201, 0.8427], ["Zr", 0.4583, 0.3028, 0.7539], ["O", 0.7601, 0.0817, 0.8575], ["Zr", 0.4025, 0.0223, 0.8109], ["Zr", 0.4725, 0.7887, 0.6834], ["O", 0.1904, 0.1813, 0.8981], ["O", 0.8475, 0.9947, 0.9125], ["Zr", 0.7011, 0.4036, 0.8159], ["O", 0.8831, 0.692, 0.7671], ["O", 0.4774, 0.6296, 0.8524], ["O", 0.2776, 0.2709, 0.7735], ["O", 0.3071, 0.5571, 0.7937], ["O", 0.5134, 0.4326, 0.8162], ["O", 0.5798, 0.6362, 0.7624], ["Y", 0.5653, 0.0859, 0.8743], ["O", 0.9794, 0.1932, 0.8029], ["O", 0.5145, 0.4026, 0.714], ["Zr", 0.1884, 0.5134, 0.9326], ["O", 0.4951, 0.9832, 0.9621], ["O", 0.9044, 0.4231, 0.8227], ["Zr", 0.1731, 0.986, 0.8754], ["O", 0.6719, 0.3787, 0.7708], ["Zr", 0.7897, 0.8131, 0.7593], ["Y", 0.6704, 0.603, 0.6888], ["Zr", 0.6613, 0.1831, 0.6811], ["Y", 0.057, 0.1984, 0.7493], ["Zr", 0.3549, 0.7079, 0.8691], ["O", 0.1852, 0.3457, 0.9619], ["O", 0.8461, 0.5857, 0.7087], ["Y", 0.1384, 0.1169, 0.8115], ["O", 0.3135, 0.4758, 0.9067], ["O", 0.9881, 0.9953, 0.6529], ["Y", 0.7496, 0.0266, 0.8094], ["O", 0.8055, 0.297, 0.7118], ["O", 0.1704, 0.8484, 0.653], ["O", 0.4964, 0.8668, 0.9059], ["O", 0.4887, 0.9954, 0.6538], ["O", 0.658, 0.8228, 0.6537], ["O", 0.685, 0.3584, 0.9626], ["O", 0.0419, 0.3898, 0.7641], ["Zr", 0.0175, 0.6763, 0.6826], ["O", 0.082, 0.8871, 0.916], ["O", 0.7472, 0.7016, 0.906], ["Zr", 0.8372, 0.3354, 0.9357], ["Zr", 0.3168, 0.2929, 0.9328], ["O", 0.3577, 0.0251, 0.9012], ["Y", 0.5623, 0.0071, 0.7444], ["Zr", 0.0938, 0.422, 0.8095], ["O", 0.6656, 0.3306, 0.6526], ["Zr", 0.67, 0.5193, 0.9298], ["O", 0.7939, 0.8202, 0.7126], ["O", 0.0097, 0.4863, 0.9634], ["O", 0.9644, 0.1485, 0.7057], ["O", 0.0015, 0.0033, 0.8539], ["O", 0.7677, 0.5514, 0.8488], ["O", 0.5008, 0.4848, 0.9615], ["Y", 0.9784, 0.1757, 0.877], ["O", 0.007, 0.9845, 0.7696], ["O", 0.3197, 0.1452, 0.8457], ["O", 0.085, 0.5668, 0.7094], ["O", 0.4958, 0.4848, 0.6528], ["Y", 0.9019, 0.4951, 0.7473], ["O", 0.4972, 0.3692, 0.9061], ["O", 0.4225, 0.1032, 0.7672], ["Zr", 0.3351, 0.3634, 0.6871], ["O", 0.4619, 0.6135, 0.699], ["O", 0.1719, 0.5783, 0.8485], ["O", 0.3238, 0.6737, 0.9624]]}, "definitions": "The barrier for holes is the channel's valence edge less the insulator's, and that for electrons is the insulator's conduction edge less the channel's. By our own rule, the glass's valence edge passes over one filled level for every 20 anions, which in oxides usually puts it 0.2 to 0.7 eV under the highest, and with nitrogen can put it further. Its conduction edge passes over up to as many empty levels that are spread over fewer than ten atoms.", "run_times": ["r²SCAN and HSE06 on the channel's crystal (8 atoms): 8 s on 16 vCPUs (Intel Xeon).", "melt, quench and vibrations of the glass with PET-MAD, 6 runs (98 atoms): 1,517 to 1,562 s each on 4 vCPUs (AMD EPYC).", "r²SCAN relaxation of the glass in the DFT code, 6 runs (98 atoms): 111 to 409 s each on 16 vCPUs (AMD EPYC).", "levels of the glass in the DFT code, once with HSE06 and twice with dielectric-dependent PBE0, 6 runs (98 atoms): 197 to 481 s each on 16 vCPUs (AMD EPYC, Intel Xeon).", "melt and quench of the insulator on the channel with PET-MAD, 10 runs (278 atoms): 1,093 to 1,462 s each on 16 vCPUs (AMD EPYC).", "r²SCAN relaxation of the stack in the DFT code, 10 runs (374 atoms): 188 to 637 s each on 16 vCPUs (AMD EPYC, Intel Xeon)."]}